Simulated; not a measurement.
{"fragment": "cyclo[CCCHCHCHCH]", "formula": "C6H4", "face": "Ir(111)", "about": "Part of a network of reactions for the thermal atomic layer deposition of Ir on itself. The slab was cut from the crystal at rev-vdW-DF2's lattice (a = 3.859 Å), and is 11.1 Å thick, with its lowest 67% of atoms held. In rev-vdW-DF2's tests of this slab with Cl, CO and an adatom, a finer k-mesh than the energies' moved an energy of adsorption by up to 0.02 eV (1.0%), a wider cell (where the site was the same) by 0.05 eV (2.3%), and more held layers by 0.06 eV (2.9%), where the percentages are of those energies' mean size.", "method": "Plane-wave PAW DFT. rev-vdW-DF2 made the structures and vibrations, from starts that learned potentials proposed, and r²SCAN+rVV10, optB88-vdW and RPBE are single points on those structures. optB88-vdW is close kin to rev-vdW-DF2, so their agreement shows little, and RPBE has no dispersion, so it binds large fragments too weakly. A star marks what is adsorbed. Each fragment is alone in its cell on a clean face, where a film that grows is crowded and rough. Energies are electronic, with no zero-point energy unless they say so. The slab is Ir96, with its lowest 64 atoms held, in a cell of 1.03 nm² by 30 Å, with a dipole correction. Its k-mesh is 2×2 shifted for structures and 3×3 shifted for energies, which are extrapolated from a Gaussian smearing of 0.2 eV. Each energy had a search for lower electronic states. rev-vdW-DF2's also tested for a magnet, and the other methods have spin only where it found one. Free molecules and solids were relaxed in rev-vdW-DF2 too, in cells and meshes of their own, and each method has one cutoff for them and the slab. Atoms count as bonded within 1.22 times the sum of their covalent radii plus 0.1 Å, and hollows of different stacking aren't told apart. Wavenumbers are with the slab held still, so by the reduced mass the stretch of a bond to one of its atoms is too low, by up to about half where that atom is much the lighter.", "search": "The learned potential PET-MAD relaxed 64 starts, which were made by docking it at random sites. It then tried 32 changes to the lowest. Another learned potential relaxed 96 more starts. DFT relaxed 5 of the proposed structures.", "known_errors": ["Against 9 binding energies of H, O and small molecules on Ru, Rh and Ir, derived from measurements, the mean absolute error was 0.33 eV (29% of the mean size) in rev-vdW-DF2, 0.49 (43%) in r²SCAN+rVV10, 0.33 (29%) in optB88-vdW and 0.29 (25%) in RPBE. In rev-vdW-DF2, all of them were too strong. RPBE's error is mostly that of NH₃ and two alkanes, which it binds too weakly or not at all. In rev-vdW-DF2, 7 differences between them of over 0.2 eV (0.61 on average) were 25% off, and 100% had the right sign. So rev-vdW-DF2 missed our pass mark (0.2 eV and 25%, with differences under 50% off and 85% right in sign). Trends between faces are barely tested. No measured case had a halogen, a precursor or a large ligand, or was on Mo or a compound.", "A random 75 early fragments were searched again, about three times as hard and from another seed. In rev-vdW-DF2 that found a state over 0.1 eV lower (3% of a mean formation energy) in 6 of them, by at most 0.8 eV. The larger ones among them had had about 50 to 65 starts on PET-MAD, where later ones have 112."], "first_starts_that_became_something_else_on_PET-MAD": {"cyclo[CCCCHCHCH]* + H*": 3, "CHCHCHCHCC*": 1}, "formation_energy_eV": {"reaction": "6 CH4(g) → cyclo[CCCHCHCHCH]* + 10 H2(g)", "rev-vdW-DF2": 5.9, "r²SCAN+rVV10": 6.61, "optB88-vdW": 5.89, "RPBE": 7.6, "range": "1.71 eV, 26% of their mean size (0.72 eV without RPBE)", "signs": "agree"}, "in_rev-vdW-DF2": {"bonded": "C to 2 Ir (×2)", "bonds_to_the_slab_Å": {"C1–Ir(s)": [2.04, 2.3], "C2–Ir(s)": [2.04, 2.29]}, "own_bonds_Å": {"C1–C2": 1.43, "C2–C3": 1.43, "C3–C5": 1.38, "C5–C7": 1.42, "C1–C9": 1.43, "C7–C9": 1.38}, "bader_charge_e": -0.25, "bader_charges_e": {"C1": -0.21, "C2": -0.21, "C3": 0.0, "C5": -0.01, "C7": -0.01, "C9": 0.0}, "work_function_eV": {"clean": 5.75, "with_it": 4.87}, "d_band_centre_of_the_bonded_atoms_when_clean_eV": -2.13, "largest_move_of_a_slab_atom_Å": 0.1, "wavenumbers_cm-1": "66 92 113 213 243 283 401 412 633 637 658 709 819 928 962 964 978 1004 1105 1154 1184 1305 1372 1384 1480 1541 3071 3076 3087 3098", "poses_and_their_eV_above_it_on_the_structures_mesh": [["C to 2 Ir (×2)", 0.0], ["C to 2 Ir (×2)", 0.03]], "structure_Å": "C1 0.00 0.00 1.75; C2 -0.71 -1.24 1.75; C3 -0.69 -2.07 2.91; H4 -1.25 -3.01 2.91; C5 0.00 -1.65 4.02; H6 0.02 -2.27 4.91; C7 0.71 -0.42 4.02; H8 1.25 -0.12 4.91; C9 0.73 0.40 2.91; H10 1.26 1.35 2.91; Ir(s) 0.87 -1.33 0.09; Ir(s) -0.49 1.08 0.09; Ir(s) -1.90 -1.35 0.09"}, "run_times": ["a search for a fragment's poses with the learned potential PET-MAD (106 atoms): 422 s on 16 vCPUs (AMD EPYC).", "relaxations with a learned potential, and not DFT (106 atoms): 18 s on one shared H100.", "rev-vdW-DF2 relaxation of a slab, 6 runs (96 to 106 atoms): 58 to 245 s each on 16 vCPUs (AMD EPYC).", "rev-vdW-DF2 single point on a slab, with a search for lower electronic states, 3 runs (96 to 106 atoms): 37 to 456 s each on 16 vCPUs (AMD EPYC).", "r²SCAN+rVV10 single point on a slab, with a search for lower electronic states, 2 runs (96 to 106 atoms): 239 to 276 s each on 16 vCPUs (AMD EPYC).", "optB88-vdW single point on a slab, with a search for lower electronic states, 2 runs (96 to 106 atoms): 70 to 77 s each on 16 vCPUs (AMD EPYC).", "RPBE single point on a slab, with a search for lower electronic states, 2 runs (96 to 106 atoms): 52 to 76 s each on 16 vCPUs (AMD EPYC).", "rev-vdW-DF2 force constants of an adsorbate by finite differences in the DFT code, 2 runs (106 atoms): 911 to 963 s each on 16 vCPUs (AMD EPYC)."]}